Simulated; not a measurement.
{"subject": "Diffusion of one Au adatom at a B step (with a triangular microfacet) of Pd(111)", "series": ["Adatoms at a B step (with a triangular microfacet) of Pd(111), in which the adatom changes", "Au adatoms at a B step (with a triangular microfacet) of metals' close-packed faces, in which the substrate's metal changes"], "substrate": "The cell has Pd₉₆ and one adatom, in 10.96 × 12.85 Å at 90°, and is 24.9 Å high. It was cut from the fcc crystal (a = 3.875 Å in PBEsol), with close-packed rows along x, and its lowest 48 atoms are held. The slab is the vicinal (3 3 2) face, whose straight steps have no kinks and lie only five or six rows apart. The clean slab was relaxed in each semilocal method, also from one random shake, which found nothing lower by over 0.02 eV. No other reconstruction was tried, whatever the real face does.", "method": {"PBEsol": "Plane-wave PAW in the DFT code, with a cutoff of 420 eV (the middle of a smooth one), 3 × 3 k-points centred on Γ, Gaussian smearing of 0.15 eV extrapolated to zero, and a dipole correction. Sites and saddles were run without spin, unless a test of each found a lower magnetic state. Each site and saddle is converged to 0.03 eV/Å on DFT's own forces, and each saddle's DFT curvature along its path is negative or nearly zero, unless a doubt says otherwise. Forces had an SCF tolerance of 1e-6 eV an atom, which is looser than the default. Each energy had the default, and the program's search for lower electronic states. In a magnetic slab that search keeps the order of the slab's moments.", "r²SCAN+rVV10": "Converged in the same way at its own lattice constant (+0.4%), with a cutoff of 450 eV. Its points began at PBEsol's, and it had no search of its own for other sites or paths.", "RPBE": "Converged in the same way at its own lattice constant (+2.7%), with a cutoff of 420 eV. Its points began at PBEsol's, and it had no search of its own for other sites or paths.", "search": "The learned potential PET-MAD-S v1.6.0, corrected to this case's 29 PBEsol points, proposed the structures. From 19 unlike places it found 8 sites and traced 10 paths between sites, and 3 exchanges with one surface atom, of which DFT followed the lowest if it came within about 0.6 eV of the hops. Every energy here is DFT's, but which sites a saddle joins, and the stability of each point in other directions, rest on that corrected potential.", "left_out": "The energies have no zero-point or thermal part, and no spin–orbit coupling. The cell is neutral, and the surface has no defects but those named."}, "known_errors": ["Against 5 measured barriers along steps, r²SCAN+rVV10's median error is 35% (0.27 eV), and against 10 measured Ehrlich–Schwoebel barriers it is 0.15 eV (120% of their mean size), with 0.68 eV the worst. PBEsol's are 39% and 136%, and RPBE's 30% and 98%. Always guessing the median measured value would err by 18% and 0.05 eV (44%), so both miss our marks. It was noticed afterwards that one measured descent probably counts from a trap at the step's brink. Counted so, r²SCAN+rVV10's median error falls to 0.10 eV (85%), which still misses. Real steps have kinks, at which descent can be easier. On flat faces, mostly of metals, r²SCAN+rVV10's barriers have a median error of 26% against 87 measurements, which misses our mark of 20%.", "Against 26 measured adsorption energies of metal atoms, nearly all on metals, r²SCAN+rVV10's median error is 26% (0.53 eV; always guessing the measured median gives 15%), and it binds too strongly in 21. That misses our mark of 10%.", "A harder search from other starts, begun on another potential, was made for 7 random cases of this sort (1 slower one had not ended, and may do worse). It changed none of 27 barriers by over 0.03 eV, and 1 more had a value in only one of the searches. Rearranged structures are only met by chance, and it met one over 0.1 eV below the usual search's lowest in none of those cases.", "In 4 random cases at steps, one more layer with a finer k-mesh and more vacuum changed barriers by a mean of 0.02 eV (4% of their mean size) and at most 0.05 eV, and adsorption energies by a mean of 0.01 eV (1% or less of their mean size) and at most 0.01 eV. It changed one case's Ehrlich–Schwoebel barriers by more, from +0.09 to -0.06 eV by a hop, and from -0.07 to -0.16 by exchange. Wider terraces weren't tried. "], "meanings": "An adsorption energy is from the clean slab and the free atom, and is negative where the atom binds. The terrace's hop runs along the step, between the first and second rows behind the edge's own. A barrier for descending counts from the lowest site at the brink, or from the terrace's if the brink has none. An Ehrlich–Schwoebel barrier is the descent's saddle less that of the terrace's hop. In an exchange the adatom takes the place of an atom of the edge, and pushes it out to the step's foot. Exchange on the terrace and along the foot isn't covered, though on some (100) faces it is the terrace's easier move.", "doubts": ["Some of these results are doubtful; see the notes after them."], "energies_eV": {"barrier for hopping on the terrace": {"PBEsol": 0.121, "r²SCAN+rVV10": 0.118, "RPBE": 0.103}, "barrier for hopping along the step's foot": {"PBEsol": 0.517, "r²SCAN+rVV10": 0.501, "RPBE": 0.39}, "barrier for descending by a hop": {"PBEsol": 0.523, "r²SCAN+rVV10": 0.509, "RPBE": 0.369}, "Ehrlich–Schwoebel barrier, by a hop": {"PBEsol": 0.359, "r²SCAN+rVV10": 0.382, "RPBE": 0.213}, "barrier for descending by exchange": {"PBEsol": 0.432, "r²SCAN+rVV10": 0.355, "RPBE": 0.399}, "Ehrlich–Schwoebel barrier, by exchange": {"PBEsol": 0.268, "r²SCAN+rVV10": 0.229, "RPBE": 0.243}, "energy at the step's foot, from the terrace": {"PBEsol": -0.732, "r²SCAN+rVV10": -0.764, "RPBE": -0.485}, "adsorption energy at the step's foot": {"PBEsol": -3.835, "r²SCAN+rVV10": -3.95, "RPBE": -2.665}}, "agreement_between_methods": ["The barrier for hopping along the step's foot spans 0.127 eV among these 3 methods, or 27% of their mean size.", "The adsorption energy at the step's foot spans 1.285 eV among these 3 methods, or 37% of their mean size.", "Of descent by a hop and descent by exchange, descent by a hop is lower in RPBE, while descent by exchange is lower in PBEsol and r²SCAN+rVV10.", "They agree on the sign of each energy that more than one of them gives."], "rates_per_second": {"about": "At 25, 100, 250 and 400 °C, for crossing one copy of that saddle from the site that its barrier counts from, by transition-state theory with no tunnelling or recrossing. Every method takes PBEsol's prefactors, which treat the adatom alone, on a held slab, as a quantum harmonic oscillator. The prefactors haven't been checked against measurements, and an error of 0.1 eV in a barrier changes a rate 49-fold at 25 °C and 5.6-fold at 400 °C.", "hopping on the terrace": {"prefactor": "1.2e12, 1.2e12, 1.2e12, 1.2e12 (from vibrations of 1.6, 1.6 and 3.6 THz at the site, and 2.1 and 3.6 THz across the saddle)", "note": "The barrier is under 3 kT from 250 °C in PBEsol, r²SCAN+rVV10 and RPBE. The motion is then no longer by separate hops, and the rate is only a scale.", "PBEsol": "1.1e10, 2.9e10, 8.4e10, 1.5e11", "r²SCAN+rVV10": "1.2e10, 3.1e10, 9.0e10, 1.6e11", "RPBE": "2.2e10, 5.0e10, 1.3e11, 2.1e11", "fastest_over_slowest": "2, 1.8, 1.5, 1.4"}, "hopping along the step's foot": {"prefactor": "1.6e12, 1.6e12, 1.6e12, 1.6e12 (from vibrations of 1.8, 2.8 and 3.1 THz at the site, and 2.9 and 3.4 THz across the saddle)", "PBEsol": "2.9e3, 1.7e5, 1.7e7, 2.1e8", "r²SCAN+rVV10": "5.4e3, 2.7e5, 2.4e7, 2.8e8", "RPBE": "4.1e5, 8.6e6, 2.8e8, 1.9e9", "fastest_over_slowest": "1.4e2, 52, 17, 8.9"}, "descending by a hop": {"prefactor": "1.5e12, 1.5e12, 1.5e12, 1.5e12 (from vibrations of 1.6, 1.8 and 3.6 THz at the site, and 1.9 and 3.5 THz across the saddle)", "PBEsol": "2.1e3, 1.3e5, 1.3e7, 1.8e8", "r²SCAN+rVV10": "3.6e3, 2.0e5, 1.8e7, 2.3e8", "RPBE": "8.5e5, 1.5e7, 4.1e8, 2.5e9", "fastest_over_slowest": "4.0e2, 1.2e2, 30, 14"}, "descending by exchange": {"prefactor": "1.2e12, 1.2e12, 1.2e12, 1.2e12 (assumed to be that for hopping on the terrace, so these rates may be tenfold off or more)", "PBEsol": "6.2e4, 1.8e6, 8.5e7, 7.2e8", "r²SCAN+rVV10": "1.2e6, 2.0e7, 4.7e8, 2.7e9", "RPBE": "2.2e5, 5.0e6, 1.8e8, 1.3e9", "fastest_over_slowest": "20, 11, 5.5, 3.8"}}, "sites_and_saddles_in_PBEsol": {"terrace site": {"nearest_neighbours_A": "1 Pd at 2.63, 2 Pd at 2.64", "distance_beyond_the_edge's_row_A": -3.04, "height_over_the_edge's_row_A": 2.15, "most_displaced_atom_of_the_slab": "Pd, by 0.06 Å", "adatom's_Bader_charge_e": -0.1, "adatom's_Hirshfeld_moment_muB": 0.0, "change_in_the_work_function_eV": -0.13, "atoms_around_the_adatom_A": "Au 0.00 0.00 0.00; Pd 1.42 1.10 -1.92; Pd -1.42 1.10 -1.92; Pd 0.00 -1.27 -2.32; Pd 0.00 3.37 -1.59; Pd 2.74 -1.23 -2.29; Pd -2.74 -1.23 -2.29"}, "saddle on the terrace": {"energy_over_the_terrace_site_eV": 0.121, "nearest_neighbours_A": "2 Pd at 2.58, 1 Pd at 3.00", "distance_beyond_the_edge's_row_A": -3.49, "height_over_the_edge's_row_A": 2.16, "most_displaced_atom_of_the_slab": "Pd, by 0.13 Å", "adatom's_Bader_charge_e": -0.11, "adatom's_Hirshfeld_moment_muB": 0.0, "change_in_the_work_function_eV": -0.12, "adatom's_rough_share_of_the_motion_along_the_path": 0.95, "atoms_around_the_adatom_A": "Au 0.00 0.00 0.00; Pd -0.67 1.60 -1.91; Pd 0.80 -0.84 -2.30; Pd -1.95 -0.78 -2.15; Pd 2.10 1.49 -1.79; Pd -0.60 -3.10 -2.63; Pd -3.38 1.53 -1.84; Pd 0.76 3.83 -1.52"}, "site at the brink": {"energy_over_the_terrace_site_eV": -0.043, "nearest_neighbours_A": "1 Pd at 2.61, 2 Pd at 2.65", "distance_beyond_the_edge's_row_A": -0.74, "height_over_the_edge's_row_A": 2.1, "most_displaced_atom_of_the_slab": "Pd, by 0.08 Å", "adatom's_Bader_charge_e": -0.13, "adatom's_Hirshfeld_moment_muB": 0.0, "change_in_the_work_function_eV": -0.07, "atoms_around_the_adatom_A": "Au 0.00 0.00 0.00; Pd 0.00 -1.23 -2.30; Pd 1.41 1.16 -1.91; Pd -1.42 1.16 -1.91; Pd 2.73 -1.20 -2.25; Pd -2.74 -1.20 -2.25"}, "saddle of the descent by a hop": {"energy_over_the_terrace_site_eV": 0.48, "nearest_neighbours_A": "2 Pd at 2.58", "distance_beyond_the_edge's_row_A": 1.13, "height_over_the_edge's_row_A": 1.88, "most_displaced_atom_of_the_slab": "Pd, by 0.04 Å", "adatom's_Bader_charge_e": -0.15, "adatom's_Hirshfeld_moment_muB": 0.0, "change_in_the_work_function_eV": 0.05, "adatom's_rough_share_of_the_motion_along_the_path": 0.99, "atoms_around_the_adatom_A": "Au 0.00 0.00 0.00; Pd 1.39 -0.76 -2.03; Pd -1.40 -0.76 -2.03; Pd 0.00 -3.06 -2.37; Pd 0.00 0.58 -3.92; Pd 4.12 -0.77 -2.04; Pd -4.12 -0.77 -2.04"}, "saddle of the descent by exchange": {"energy_over_the_terrace_site_eV": 0.389, "nearest_neighbours_A": "1 Pd at 2.56, 1 Pd at 2.60, 1 Pd at 2.71, 1 Pd at 3.01", "distance_beyond_the_edge's_row_A": -0.8, "height_over_the_edge's_row_A": 1.73, "most_displaced_atom_of_the_slab": "Pd, by 0.98 Å, with its neighbours 1 Pd at 2.54, 1 Au at 2.56, 1 Pd at 2.56, 1 Pd at 2.77, 1 Pd at 2.84, 2 Pd at 3.03 Å", "adatom's_Bader_charge_e": -0.15, "adatom's_Hirshfeld_moment_muB": 0.0, "change_in_the_work_function_eV": -0.02, "adatom's_rough_share_of_the_motion_along_the_path": 0.29, "atoms_around_the_adatom_A": "Au 0.00 0.00 0.00; Pd -0.31 2.06 -1.49; Pd 1.17 -1.28 -1.94; Pd -1.59 -1.19 -1.85; Pd 2.36 1.09 -1.51; Pd -2.92 1.13 -1.56; Pd -0.25 0.13 -3.82"}, "site at the step's foot": {"energy_over_the_terrace_site_eV": -0.732, "nearest_neighbours_A": "1 Pd at 2.66, 2 Pd at 2.71, 2 Pd at 2.72", "distance_beyond_the_edge's_row_A": 2.39, "height_over_the_edge's_row_A": 0.02, "most_displaced_atom_of_the_slab": "Pd, by 0.14 Å", "adatom's_Bader_charge_e": -0.14, "adatom's_Hirshfeld_moment_muB": 0.0, "change_in_the_work_function_eV": 0.03, "atoms_around_the_adatom_A": "Au 0.00 0.00 0.00; Pd 0.00 -1.04 -2.45; Pd -1.40 1.33 -1.90; Pd 1.39 1.33 -1.91; Pd 1.38 -2.31 -0.40; Pd -1.38 -2.31 -0.40; Pd 2.75 -0.98 -2.32; Pd -2.75 -0.98 -2.32; Pd 0.00 3.62 -1.53"}, "saddle along the step's foot": {"energy_over_the_terrace_site_eV": -0.215, "nearest_neighbours_A": "1 Pd at 2.55, 1 Pd at 2.56, 2 Pd at 2.90", "distance_beyond_the_edge's_row_A": 2.4, "height_over_the_edge's_row_A": 0.1, "most_displaced_atom_of_the_slab": "Pd, by 0.19 Å", "adatom's_Bader_charge_e": -0.12, "adatom's_Hirshfeld_moment_muB": 0.0, "change_in_the_work_function_eV": 0.01, "adatom's_rough_share_of_the_motion_along_the_path": 0.94, "atoms_around_the_adatom_A": "Au 0.00 0.00 0.00; Pd 0.00 1.42 -2.12; Pd 0.00 -2.52 -0.44; Pd 1.36 -0.99 -2.36; Pd -1.36 -0.99 -2.36; Pd 2.74 1.32 -2.00; Pd -2.74 1.32 -2.00; Pd 2.73 -2.36 -0.48; Pd -2.73 -2.36 -0.48"}}, "clean_surface": {"work_function_eV": {"PBEsol": 5.19, "r²SCAN+rVV10": 5.08, "RPBE": 4.87}, "largest_Hirshfeld_moment_of_an_atom_muB": {"PBEsol": 0.0, "r²SCAN+rVV10": 0.47, "RPBE": 0.37}}, "free_atom": {"moment_muB": {"PBEsol": 1.0, "r²SCAN+rVV10": 1.0, "RPBE": 1.0}}, "notes_on_the_results": {"doubts": ["For the terrace site, saddle on the terrace, site at the brink, saddle of the descent by a hop, saddle of the descent by exchange, site at the step's foot, saddle along the step's foot and clean slab, the program warned in PBEsol that it couldn't rule out a lower magnetic state.", "The clean slab is magnetic in r²SCAN+rVV10 (up to 0.47 μB on an atom) and RPBE (up to 0.37 μB on an atom), but not in PBEsol. That magnetism may be an error of the functional, which its values then carry."]}, "run_times": ["r²SCAN+rVV10 relaxation of a bulk metal in the DFT code (1 atoms): 9 s on 8 vCPUs (AMD EPYC).", "r²SCAN+rVV10 relaxation of a clean slab (96 atoms): 2,330 s on 16 vCPUs (Intel Xeon).", "PBEsol relaxation of a bulk metal in the DFT code (1 atoms): 7 s on 8 vCPUs (AMD EPYC).", "PBEsol relaxation of a clean slab, 2 runs (96 atoms): 336 to 835 s each on 16 vCPUs (AMD EPYC, AMD EPYC 9755).", "search for sites and paths on the learned potential PET-MAD-S v1.6.0 (97 atoms): 278 s on 8 vCPUs (Intel Xeon).", "PBEsol single points that steer the search in the DFT code, 5 runs (97 atoms): 17 to 21 s each on one H100.", "search for sites and paths on the learned potential PET-MAD-S v1.6.0, corrected to the DFT points so far, 2 runs (97 atoms): 433 to 452 s each on 8 vCPUs (AMD EPYC).", "PBEsol points that settle a minimum, and its search for lower states, in the DFT code, 3 runs (97 atoms): 47 to 57 s each on one H100.", "PBEsol points that settle a saddle, and its search for lower states, in the DFT code, 4 runs (97 atoms): 57 to 63 s each on one H100.", "PBEsol single point of a clean slab, with the search for lower states, in the DFT code (96 atoms): 1,041 s on 16 vCPUs (AMD EPYC).", "PBEsol states of a free atom in the DFT code (1 atoms): 10 s on 8 vCPUs (AMD EPYC).", "PBEsol single points for the adatom's vibrations in the DFT code, 6 runs (97 atoms): 21 to 39 s each on one H100.", "r²SCAN+rVV10 single point of a clean slab, with the search for lower states, in the DFT code (96 atoms): 1,230 s on 16 vCPUs (AMD EPYC 9755).", "r²SCAN+rVV10 states of a free atom in the DFT code (1 atoms): 21 s on 8 vCPUs (AMD EPYC).", "r²SCAN+rVV10 points that settle a minimum, and its search for lower states, in the DFT code, 3 runs (97 atoms): 40 to 42 s each on one H100.", "r²SCAN+rVV10 points that settle a saddle, and its search for lower states, in the DFT code, 4 runs (97 atoms): 51 to 61 s each on one H100.", "RPBE relaxation of a bulk metal in the DFT code (1 atoms): 12 s on 8 vCPUs (AMD EPYC).", "RPBE relaxation of a clean slab, 2 runs (96 atoms): 258 to 980 s each on 16 vCPUs (AMD EPYC 9755).", "RPBE single point of a clean slab, with the search for lower states, in the DFT code (96 atoms): 571 s on 16 vCPUs (AMD EPYC).", "RPBE states of a free atom in the DFT code (1 atoms): 9 s on 8 vCPUs (AMD EPYC).", "RPBE points that settle a minimum, and its search for lower states, in the DFT code, 3 runs (97 atoms): 32 to 41 s each on one H100.", "RPBE points that settle a saddle, and its search for lower states, in the DFT code, 4 runs (97 atoms): 41 to 53 s each on one H100."]}